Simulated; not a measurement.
{"formula": "CoGa2", "space_group": "Cmcm", "property": "electric field gradients and quadrupole couplings", "method": {"name": "r²SCAN", "program": "dft", "known_error": "In our tests on 74 crystals, none a known magnet or with a U, 83 quadrupole couplings lay typically 10% from the measured ones, but small ones can be far off, and in four salts with nearly degenerate d orbitals Fe's Mössbauer splittings were mostly 1.6 to 3 times too large."}, "notes": ["The gradients are for atoms at rest. Vzz is the tensor's principal value of largest size. A coupling is the size of eQVzz/h, for the isotope's tabulated quadrupole moment Q (Stone, IAEA, INDC(NDS)-0833, 2021). A site's number counts its element's sites in the structure's order.", "The gradients are those of the magnetic state, whose order, uneven filling of the orbitals or slight distortion can give a site a gradient or an asymmetry that the structure's symmetry forbids. Where it makes a site's atoms differ, the largest is given. An NQR line leaves out the hyperfine field of that order, which would split it.", "The remaining notes are on the crystal's structure and ground state.", "r²SCAN puts the magnetic metals Cr, Fe and Co too low in energy beside many of their compounds, so one that has been made can seem unstable, most of all where that element is among its competing phases."], "caution": "Some of these results are doubtful; see the notes after them.", "structure": {"cell": {"a": 3.717, "b": 12.632, "c": 10.367}, "sites": [["Co", "4c", 0, 0.1417, 0.25], ["Co", "8f", 0, 0.3547, 0.1306], ["Ga", "4c", 0, 0.7572, 0.25], ["Ga", "4c", 0, 0.9541, 0.25], ["Ga", "8f", 0, 0.179, 0.0189], ["Ga", "8f", 0, 0.4444, 0.6071]], "relaxed_in": "r²SCAN", "starting_structure": "a guess, made by putting other elements into another crystal's structure, and relaxing or resizing it with learned potentials"}, "values": {"sites": {"Co1": {"Vzz_1e21_V_per_m2": -1.42, "asymmetry": 0.27, "isotope": "59Co", "quadrupole_coupling_size_MHz": 14.5, "highest_NQR_line_MHz": 3.08}, "Co2": {"Vzz_1e21_V_per_m2": 4.02, "asymmetry": 0.25, "isotope": "59Co", "quadrupole_coupling_size_MHz": 40.8, "highest_NQR_line_MHz": 8.7}, "Ga1": {"Vzz_1e21_V_per_m2": 9.43, "asymmetry": 0.94, "Vzz_axis": "along c", "isotope": "69Ga", "quadrupole_coupling_size_MHz": 39.0, "highest_NQR_line_MHz": 22.2}, "Ga2": {"Vzz_1e21_V_per_m2": 8.73, "asymmetry": 0.63, "Vzz_axis": "along c", "isotope": "69Ga", "quadrupole_coupling_size_MHz": 36.1, "highest_NQR_line_MHz": 19.2}, "Ga3": {"Vzz_1e21_V_per_m2": 5.31, "asymmetry": 0.75, "Vzz_axis": "at 69° to its shortest bond (to Co)", "isotope": "69Ga", "quadrupole_coupling_size_MHz": 21.9, "highest_NQR_line_MHz": 12.0}, "Ga4": {"Vzz_1e21_V_per_m2": -2.43, "asymmetry": 0.33, "Vzz_axis": "towards a neighbouring Co", "isotope": "69Ga", "quadrupole_coupling_size_MHz": 10.0, "highest_NQR_line_MHz": 5.1}}}, "ground_state": {"method": "r²SCAN", "program": "dft", "energy_above_hull_meV_per_atom": 68, "magnetic_order": "antiferromagnetic"}, "notes_on_the_results": {"notes": ["By Löwdin's projections, Ga1's p orbital along the axis of Vzz holds 0.61 electrons, and the two across it 0.82 each on average; Ga2's p orbital along the axis of Vzz holds 0.65 electrons, and the two across it 0.81 each on average; Ga3's p orbital along the axis of Vzz holds 0.67 electrons, and the two across it 0.78 each on average. These counts move charge from anions to cations, so they compare only between sites with like neighbours, and to about 0.03 electron. In our tests such counts followed large changes of a gradient, but not always those of about 10%.", "At Co1 and Co2, a coarser mesh of k-points may change the gradient by up to a quarter, or by 0.04 × 10²¹ V/m² where it is small.", "Where the asymmetry is near 1, Vzz's sign and axis say little.", "The remaining notes are on the crystal's structure and ground state.", "The crystal lies 68 meV per atom above another structure of this formula, one built by analogy with a form of CoZnGa, in space group P4/mmm.", "DFT often gives a metal weak moments that the real one lacks, so this one's may not be real."]}, "run_times": {"this_property": ["r²SCAN single point with electric field gradients, 2 runs (18 atoms, spin-polarised): 2.2 min (432 k-points) and 6.0 min (800 k-points) on 16 vCPUs.", "r²SCAN single point (18 atoms, 432 k-points, spin-polarised): 4.7 min on 16 vCPUs (AMD EPYC).", "Together these used 3.4 vCPU-hours."]}}